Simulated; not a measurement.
{"formula": "Fe4CuZn4", "space_group": "I4/mmm", "property": "relaxed structure and formation energy", "method": {"name": "r²SCAN", "program": "dft", "known_error": "On magnetic metals in our tests, it missed measured formation enthalpies by 0.08 eV per atom and volumes by 2% on average. Its competing phases and elements may have used any of our builds. Put on one zero, their energies agreed within 0.13 meV per atom in nine of ten, but about one magnetic run in fifty ended in another state."}, "notes": ["A learned potential took the relaxation's first steps, and DFT finished it. No distortion of lower symmetry was looked for, except any that an order of spins or orbitals brings, so the crystal may be unstable against one.", "The hull is built from a list of measured and predicted phases of these elements, in the same method. Most of those were relaxed by a learned potential and then loosely by DFT, which in a few left the potential's cell as it was.", "In our tests the cohesive energies of 22 transition metals missed by 0.4 eV per atom on average, and a compound carries its elements' errors in proportion.", "The states at the Fermi level are averaged over about 0.1 eV.", "The formation energy is relative to ferromagnetic bcc Fe, fcc Cu and hcp Zn.", "Our list of phases has no other structure of this formula, so none was compared.", "r²SCAN puts the magnetic metals Cr, Fe and Co too low in energy beside many of their compounds, so one that has been made can seem unstable, most of all where that element is among its competing phases. In our tests, the formation energies of CoSb, Co₂P, Zr₂Co, HfCo₂, FeGe, FeSi and Cr₃Si lay about 0.1 to 0.2 eV per atom above measured ones, but those of Pt's alloys with Cr or Fe (CrPt₃, FePt, FePt₃ and Fe₃Pt) lay about as far below.", "r²SCAN can give a metal moments that are too large, or that the real one lacks, and can choose the wrong order."], "values": {"formation_energy_eV_per_atom": -0.016, "energy_above_hull_meV_per_atom": 33, "cohesive_energy_eV_per_atom": 3.18, "band_gap_eV": 0.0, "states_at_fermi_level_per_eV_per_atom": 0.43, "unenhanced_sommerfeld_coefficient_mJ_per_K2_per_mol_of_atoms": 1.02, "density_g_per_cm3": 8.07, "volume_Å3_per_atom": 12.53, "magnetic_order": "ferromagnetic", "kind_of_order_is_decided_in_this_method": true, "net_moment_μB_per_formula_unit": 10.37, "dimensions_of_bonding": 3, "is_polar": false, "nearest_neighbours_Å": {"Fe–Fe": 2.46, "Cu–Zn": 2.53}, "neighbours": {"Fe": "5 Fe (4 at 2.46 and 1 at 2.67 Å), 6 Zn (4 at 2.58 and 2 at 2.83 Å) and 1 Cu at 2.89 Å", "Cu": "8 Zn at 2.53 Å and 4 Fe at 2.89 Å", "Zn": "2 Cu at 2.53 Å, 4 Zn (2 at 2.57 and 2 at 2.80 Å) and 6 Fe (4 at 2.58 and 2 at 2.83 Å)"}, "shortest_distances_of_other_pairs_Å": {"Cu–Cu": 3.16}, "lowest_mixture_of_other_formulas": [{"formula": "Fe", "share_of_atoms": 0.349}, {"formula": "Cu17Zn35", "space_group": "P1", "share_of_atoms": 0.34, "formation_energy_eV_per_atom": -0.115, "structure_is_from": "the Materials Project"}, {"formula": "Fe4Zn9", "space_group": "I-43m", "share_of_atoms": 0.311, "formation_energy_eV_per_atom": -0.031, "structure_is_from": "the Materials Project"}], "energy_above_that_mixture_meV_per_atom": 33}, "structure": {"cell": {"a": 8.455, "c": 3.156}, "sites": [["Fe", "8i", 0.342, 0, 0], ["Cu", "2a", 0, 0, 0], ["Zn", "8h", 0.3347, 0.3347, 0]], "relaxed_in": "r²SCAN", "before_relaxation": {"source": "a calculated one from the Alexandria database", "space_group": "I4/mmm", "cell": {"a": 8.589, "c": 3.114}, "sites": [["Fe", "8i", 0.3431, 0, 0], ["Cu", "2a", 0, 0, 0], ["Zn", "8h", 0.3343, 0.3343, 0]]}}, "run_times": {"relaxation_and_ground_state": ["The learned potential PET-OMat, first guess at the structure, which DFT may not use (9 atoms): 8 s on 4 vCPUs (AMD EPYC).", "r²SCAN single point, 10 runs: from 9 s (9 atoms, 81 k-points, spin-polarised) to 30 s (18 atoms, 162 k-points, spin-polarised, light settings) on 4 vCPUs (AMD EPYC), summing to 3.3 min.", "r²SCAN single point, 11 runs (spin-polarised): from 11 s (18 atoms, 162 k-points, light settings) to 89 s (36 atoms, 192 k-points, light settings) on 16 vCPUs (AMD EPYC), summing to 4.6 min.", "r²SCAN relaxation, 6 runs (spin-polarised): from 15 s (9 atoms, 1,029 k-points, 5 steps) to 52 s (18 atoms, 648 k-points, 5 steps) on 16 vCPUs (AMD EPYC), summing to 2.8 min.", "r²SCAN single point with band energies (9 atoms, 1,296 k-points, bands at 229 k-points, spin-polarised): 27 s on 16 vCPUs (AMD EPYC).", "Together these used 2.3 vCPU-hours."]}}